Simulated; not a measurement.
{"formula": "ReO3", "space_group": "Pm-3m", "property": "relaxed structure and formation energy", "method": {"name": "r²SCAN", "program": "our DFT code", "known_error": "On oxides and halides in our tests, it missed measured formation enthalpies by 0.07 eV per atom and volumes by 1% on average. Its competing phases and elements may have used any of our builds. Put on one zero, their energies agreed within 0.13 meV per atom in nine of ten, but about one magnetic run in fifty ended in another state."}, "notes": ["A learned potential took the relaxation's first steps, and DFT finished it. No distortion of lower symmetry was looked for, except any that an order of spins or orbitals brings, so the crystal may be unstable against one.", "The values with spin–orbit coupling rest on a further run, with no atom moved. All the others leave it out. In our tests on six compounds, our DFT code and VASP differed by 0.01 eV per atom on average in the coupling's effect on the formation energy.", "The hull is built from a list of measured and predicted phases of these elements, in the same method. Most of those were relaxed by a learned potential and then loosely by DFT, which in a few left the potential's cell as it was.", "In our tests the cohesive energies of 22 transition metals missed by 0.4 eV per atom on average, and a compound carries its elements' errors in proportion.", "The states at the Fermi level are averaged over about 0.1 eV.", "The formation energy is relative to hcp Re and O₂ molecules."], "structure": {"cell": {"a": 3.746}, "sites": [["Re", "1a", 0, 0, 0], ["O", "3d", 0.5, 0, 0]], "relaxed_in": "r²SCAN", "before_relaxation": {"source": "a calculated one from the Materials Project", "space_group": "Im-3", "cell": {"a": 7.522}, "sites": [["Re", "8c", 0.25, 0.25, 0.25], ["O", "24g", 0, 0.2415, 0.2583]]}}, "values": {"formation_energy_eV_per_atom": -1.765, "energy_above_hull_meV_per_atom": 0, "cohesive_energy_eV_per_atom": 5.78, "band_gap_eV": 0.0, "states_at_fermi_level_per_eV_per_atom": 0.21, "unenhanced_sommerfeld_coefficient_mJ_per_K2_per_mol_of_atoms": 0.49, "density_g_per_cm3": 7.4, "volume_Å3_per_atom": 13.14, "magnetic_order": "none", "list_of_orders": [{"order": "parallel spins", "energy_meV_per_magnetic_atom": -6.7}, {"order": "no moments", "energy_meV_per_magnetic_atom": 0}], "formation_energy_with_spin_orbit_eV_per_atom": -1.752, "band_gap_with_spin_orbit_eV": 0.0, "states_at_fermi_level_with_spin_orbit_per_eV_per_atom": 0.21, "dimensions_of_bonding": 3, "is_polar": false, "nearest_neighbours_Å": {"Re–O": 1.87}, "neighbours": {"Re": "6 O at 1.87 Å [ReO₆ octahedron]", "O": "2 Re at 1.87 Å (180° apart)"}, "shortest_distances_of_other_pairs_Å": {"Re–Re": 3.75}, "lowest_mixture_of_other_formulas": [{"formula": "Re2O7", "space_group": "P2_12_12_1", "share_of_atoms": 0.75, "formation_energy_eV_per_atom": -1.64, "structure_is_from": "the Materials Project"}, {"formula": "ReO2", "space_group": "Pbcn", "share_of_atoms": 0.25, "formation_energy_eV_per_atom": -1.644, "structure_is_from": "the Materials Project"}], "energy_above_that_mixture_meV_per_atom": -124}, "measured": ["Measured at an unlisted temperature: a = 3.734 Å (Meisel, Zeitschrift für anorganische und allgemeine Chemie, 1932; COD 1010031). Cells that old were often given in kX units, and so may be 0.2% too short. The relaxed volume is 1.0% larger.", "The measured enthalpy of formation is −1.525 ± 0.022 eV per atom, at 298 K, from vapour pressures by Knudsen effusion, taken here to be of the form with space group Pm-3m (Battles et al., AEC-NASA Tech Brief 69-10645, 1969).", "The measured bulk modulus is 211 GPa (quoted by Mittal et al., arXiv:1711.07267, 2017).", "The measured pressure of the first change of structure is 0.52 GPa, to a tetragonal P4/mbm structure, at room temperature, by x-ray and neutron diffraction (quoted by Božin et al., arXiv:1206.7116, 2012).", "The measured standard entropy is 17.31 J/(K·mol of atoms), at 298 K, by low-temperature calorimetry (Bureau of Mines, NTIS PB 263 566, 1976).", "The measured resistivity is 6.95 μΩ cm, at 300 K, by electrical transport measurements, on a single crystal (Chen et al., arXiv:2104.03799, 2021).", "Another published value of the resistivity is about 9.2 μΩ cm, at room temperature, on a single crystal (quoted by Rimal et al., arXiv:2508.10885, 2025).", "The measured plasma energy is 5.5 eV, by Drude analysis of optical data, on a bulk sample (assessed by Ghosh et al., Journal of the American Chemical Society, 2019).", "The measured Sommerfeld coefficient is 2.8 mJ/K² per mole of formula units, below 4 K, by quasi-adiabatic calorimetry, on a single crystal (Rodriguez et al., arXiv:0812.1187, 2008).", "A measured enthalpy of formation is usually for about 298 K, and from the elements in their standard states. It includes zero-point motion and the heat that the compound and its elements take up from 0 K, which a calculated formation energy leaves out.", "Measured: Sommerfeld coefficient 0.7 mJ/(K² mol of atoms) (below 4 K, by quasi-adiabatic calorimetry, on a single crystal).", "Measured: band gap 0 eV (metallic, no gap).", "Measured: density 7.4 g/cm³.", "Measured: density 7.424 g/cm³ (cubic, 293 K, X-ray density).", "Measured: formation enthalpy -611.3 kJ/mol (298 K).", "Measured: formation enthalpy -589.1 kJ/mol, or -1.526 eV/atom (298 K).", "Measured: formation enthalpy -605 kJ/mol (298 K).", "Measured: volume 13.02 Å³/atom (diffraction)."], "notes_on_the_results": {"notes": ["The crystal's relaxation began in space group Im-3 with 16 atoms in the primitive cell, and ended within 0.03 Å of the higher symmetry of space group Pm-3m.", "Through its 6 O, Re shares corners with 6 Re (Re–O–Re 180°).", "Another structure of this formula, one from the Materials Project in space group P4/mbm, lies 4 meV per atom above the crystal, which counts as a tie, and has nearly the same volume.", "The relaxed crystal is itself among the listed phases, one from the Materials Project, and the Materials Project or the COD lists a sample in its space group.", "This is the lowest state found from six collinear starts. The list's distances and energies, per Re, are from rougher runs with fewer k-points, on the structure relaxed from parallel spins. With the two compared states relaxed and with the full k-points, the lowest of them loses its moments."]}, "run_times": {"relaxation_and_ground_state": ["The learned potential PET-MAD, first guess at the structure, which DFT may not use (16 atoms): 12 s on 4 vCPUs (AMD EPYC).", "Our DFT code, r²SCAN single point, 9 runs: from 6 s (16 atoms, 5×5×5 k-mesh, light settings) to 13 s (32 atoms, 54 k-points, spin-polarised, light settings) on 4 vCPUs (AMD EPYC), summing to 69 s.", "Our DFT code, r²SCAN single point, 3 runs (spin-polarised, light settings): from 9 s (16 atoms, 5×5×5 k-mesh) to 22 s (32 atoms, 64 k-points) on 16 vCPUs (AMD EPYC), summing to 40 s.", "Our DFT code, r²SCAN relaxation, 4 runs (16 atoms): from 7 s (8×8×8 k-mesh, 2 steps) to 17 s (6×6×6 k-mesh, spin-polarised, 7 steps) on 16 vCPUs (AMD EPYC), summing to 49 s.", "Our DFT code, r²SCAN single point with band energies (4 atoms, 864 k-points, bands at 146 k-points): 6 s on 4 vCPUs (AMD EPYC).", "Our DFT code, r²SCAN single point with density of states (4 atoms, 2,916 k-points): 7 s on 4 vCPUs (AMD EPYC).", "Our DFT code, r²SCAN+SOC single point with density of states (4 atoms, 2,916 k-points): 6 s on 16 vCPUs (AMD EPYC).", "Together these used 32 vCPU-minutes."]}}